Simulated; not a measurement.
{"formula": "KNaSmTaO5", "space_group": "P4/nmm", "property": "effective masses", "method": {"name": "r²SCAN without spin–orbit coupling or phonons, as the bare bands' conductivity masses, averaged over each edge's carriers at 300 K", "program": "Our DFT code and BoltzTraP2 26.3.1", "known_error": "We have no test with 4f electrons in the core, and in our tests against HSE06 with spin–orbit coupling, r²SCAN's mean masses were 8% off for the electrons of 12 semiconductors and 13% off for the holes of nine, which were mostly too light."}, "notes": ["A carrier's mass is the harmonic mean over directions.", "The distance to the next band is the least at one k-point, among the states within 0.1 eV of the edge.", "Real 4f levels, which are left out, can lie within the gap, and then take the place of a band edge.", "Values are capped at 50 mₑ. A heavier mass is only rough, and the interpolation's noise can make it far too light.", "The remaining notes are on the crystal's structure and ground state.", "Sm is calculated as trivalent, with its 4f electrons held in the core, so their moment and levels are left out. Its PAW file is pslibrary's, regenerated with an added f projector that was set by agreement with VASP.", "Sm's empty 4f level may really lie below the conduction band, and narrow the gap.", "The gap in r²SCAN is usually too narrow, unless a real 4f level lies inside it.", "The ground state's values with spin–orbit coupling are our DFT code's without it, plus the changes that VASP finds in r²SCAN, since our DFT code can't add it with our PAW files that hold 4f electrons in the core."], "structure": {"origin_choice": 2, "cell": {"a": 5.691, "c": 8.226}, "sites": [["K", "2a", 0.75, 0.25, 0], ["Na", "2c", 0.25, 0.25, 0.2411], ["Sm", "2b", 0.75, 0.25, 0.5], ["Ta", "2c", 0.25, 0.25, 0.7407], ["O", "2c", 0.25, 0.25, 0.9649], ["O", "8j", 0.0187, 0.0187, 0.6693]], "relaxed_in": "r²SCAN", "starting_structure": "a calculated one from the Materials Project"}, "values": {"electron_mass_mₑ": 0.91, "electron_masses_by_direction_mₑ": {"in the ab plane": 0.76, "along c": 1.6}, "electron_density_of_states_mass_mₑ": 0.96, "effective_density_of_conduction_states_at_300_K_per_cm3": 2.4e+19, "conduction_bottom_at": "Z", "distance_to_the_next_conduction_band_eV": 0.75, "hole_mass_mₑ": 1.7, "hole_masses_by_direction_mₑ": {"in the ab plane": 1.1, "along c": "over 50"}, "hole_density_of_states_mass_mₑ": 3.1, "effective_density_of_valence_states_at_300_K_per_cm3": 1.4e+20, "valence_top_at": "Γ", "distance_to_the_next_valence_band_eV": 0.39}, "ground_state": {"method": "r²SCAN", "program": "our DFT code", "energy_above_hull_meV_per_atom": 0, "magnetic_order_without_4f_moments": "none"}, "notes_on_the_results": {"notes": ["The valence band comes within 0.02 eV of its top at Z too.", "Holes, whose edge lies at Γ: 1.12 mₑ in the ab plane and 53000 along c, with a harmonic mean of 1.67. Their band comes within 0.02 eV of that edge at Z, where the gap counts as direct. Their density-of-states mass, with all bands and valleys, is 3.11 mₑ. At the edge's own wavevector, the next band lies 0.46 eV lower. Among the states within 0.1 eV of the edge, that vertical distance falls to about 0.39 eV."]}, "run_times": {"this_property": ["Our DFT code, r²SCAN single point with band energies (18 atoms, 36 k-points, bands at 30 k-points): 17 s on 4 vCPUs (AMD EPYC).", "Our DFT code, r²SCAN single point with band energies, 4 runs (18 atoms, 36 k-points): from 9 s (bands at 100 k-points) to 15 s (bands at 320 k-points) on 16 vCPUs (AMD EPYC), summing to 49 s.", "BoltzTraP2, band interpolation and Boltzmann transport (18 atoms, 4 bands, 192 irreducible k-points): 4 s on 4 vCPUs (AMD EPYC).", "Together these used 14 vCPU-minutes."]}}